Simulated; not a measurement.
{"title": "Selective deposition: MoOCl₄ [tetrachlorooxomolybdenum] on a layer of the inhibitor pyridine on bare TiN(100)", "layer": {"each_molecule_binds_by": "pyridine → C₅H₄N* + ½ H₂", "molecules_in_the_full_cell": 8, "molecules_per_nm2": 4.5, "note": "The layer is taken as given here, whether or not it would form and last at a process's temperature."}, "notation": "A star marks what is bound to the surface, and an inhibitor's group is written as its formula in square brackets.", "series": [{"series": "Selective deposition: MoOCl₄ [tetrachlorooxomolybdenum] on a layer of pyridine on each surface", "what_changes": "the surface"}, {"series": "Selective deposition: each precursor on a layer of pyridine on bare TiN(100)", "what_changes": "the precursor"}, {"series": "Selective deposition: MoOCl₄ [tetrachlorooxomolybdenum] on a layer of each inhibitor on bare TiN(100)", "what_changes": "the inhibitor"}], "method": {"slab": "The slab was cut from the bulk crystal, with 4 atomic layers. The lowest 2 are held at the bulk's places. Its pattern was then repeated in a wider cell. Learned potentials proposed the layer's packing. For this record DFT relaxed all but the 80 held atoms of the slab's 240 (Ti₈₀C₄₀H₃₂N₈₈), in a periodic cell of 13.36 by 13.36 Å at 90° (1.78 nm²) that is 27.5 Å high. Those atoms and that height are the full layer's.", "dft": "Plane-wave PAW DFT, with a cutoff of 540 eV (around which the plane waves fade out), a 2×2 mesh of k-points shifted from Γ by 0.5 and 0.5 of a step, Gaussian smearing of 0.2 eV and a dipole correction. Each gas is one molecule in a box, at the same cutoff. Structures were converged on r²SCAN+rVV10's own forces, to 0.05 eV/Å, or at worst 0.1, unless a doubt says otherwise, by our optimiser, in which a learned potential only chooses the next point. Each energy is then a single point with a search for lower electronic states, magnetic ones included. The values in optB88-vdW and rev-vdW-DF2 are such single points on r²SCAN+rVV10's structures, and not those methods' own minima or saddles.", "search": "The structures were proposed by the potential PET-MAD (PET-MAD-S 1.6, learned from r²SCAN without spin), with D3(BJ) added. For binding, the whole precursor was dropped on the layer from up to 22 starts, and the lowest were briefly annealed with the layer. A reaction's own start counts as bound too, unless the potential's way in to it has a hump that would hinder it. A lower start behind such a hump is noted, or listed as a reaction if it binds by over 1.8 eV. Each search's energies count from the lowest, in DFT, of a few forms of the layer alone, among them any lower one that it had itself made. These reactions were searched, unless a note says otherwise: the sort that is fastest on the clean face and up to two others, at the roomiest places that the layer leaves, and the likeliest of a few sorts of attack on the inhibitor. For each, the precursor was lowered into the layer from up to 22 starts, held with its bonds half made, and annealed. The lowest structures were climbed to saddles, or scanned along those bonds. Where the top was low, the precursor was also drawn back out by stages, to look for a higher point on its way in. DFT then converged the best path's top and its products, but didn't follow the path between them. A saddle has a negative curvature in DFT along the reacting bonds, and may have soft unstable motions besides. Where none was reached, the top is a structure that springs held, without the springs' energy, which can lie above or below the true saddle. Where the way in has a top too, the values are for the one whose free energy at 500 K is estimated to be higher, and each rate takes whichever is higher by its own method and temperature. A second learned potential also annealed some of the best structures, and its structure is used where DFT found that clearly lower. A lower pose or path, or another reaction altogether, may exist.", "warnings": "The optimiser's points go through the program's interface for dynamics, which can warn of a trajectory's energy whenever the search jumps to an unrelated structure. A real change of electronic state at a given structure shows against its single point, and is then listed as a doubt.", "states": "All of these are r²SCAN+rVV10's, unless a key names another method. An atom's number is its place in the cell, and a bonded neighbour is any atom within about 1.3 times the sum of the covalent radii, which at a saddle can be a mere contact. Energies count from the surface before the step, with any arriving gas far away. Atoms' moments are Hirshfeld's. The dipole is the whole cell's, and is positive where its positive end is on top. The room above a site is the mean distance to the inhibitors' nearest heavy atom from points 1.5, 3 and 4.5 Å above it, each counted up to 6 Å. Positions are those of the precursor and the atoms that hold it, with the vacuum along +z.", "rates": "Rates are by transition-state theory, from each named method's energies on r²SCAN+rVV10's structures, with a value for each temperature. The spread is the range of the methods' logarithms. rev-vdW-DF2 and optB88-vdW are close kin, so their agreement shows little. Gases are ideal, with their translation, rigid rotation, symmetry number and spin. Vibrations from the clean face are r²SCAN+rVV10's harmonic ones for the same sort of state without the inhibitor, so they leave out any entropy that crowding takes. Estimated vibrations come from a rule of ours, which turns a gas's rigid motions into soft vibrations and is fitted to calculated ones, so their prefactors are only typical ones. On 919 calculated states, most of them outside that fit, it misses the free energy's thermal part by 12% on average (about 13-fold in a rate at 280 °C), and by far more with bulky ligands, so it's shifted to match a like calculated state where there is one. Every site is taken to cover 0.2 nm², to match the calculated one, to ignore its neighbours and to trap each molecule that strikes it while it's empty. Desorption follows from that by detailed balance. “At once” marks a constant over kT/h, about 10¹³ s⁻¹, where this theory fails and no spread is given. A reaction's rate is how fast an unreacted site is converted for good, if that were its only reaction. A product can fall back until its by-product leaves, or until a further step uses it up, which is assumed to take a second. Only the time that a site spends unreacted is counted, so a rate can exceed that step's. The rate includes the wait for a molecule, so it can't exceed the collisions, and methods that all reach that limit may still differ on the barrier. Tunnelling, other conformers and a weakly bound molecule's free gliding are left out, so the spread isn't the whole error. These are single steps on an ideal face, and not rates of growth."}, "known_errors": ["This method's transition states missed our check against measurements: r²SCAN+rVV10 put 18 of 19, mostly of small molecules on silicon and metals, lower against the gas than experiments do, and was off by 0.38 eV on average (76% of their mean size, or 3.7 decades in a rate at 250 °C), and rev-vdW-DF2 by 0.30 eV (59%). A second check judged r²SCAN+rVV10's mean errors by pass marks that we fixed beforehand. Its measurements are mostly of small molecules, and its desorptions mostly of weakly bound ones, near 200 K. The 55 free-energy barriers to desorption from metals were 22% off, mostly too high, which passes, but is no better than guessing one value for all (rev-vdW-DF2 was 30% off, mostly too low, and misses). Without Au and Ag r²SCAN+rVV10's error is 32%, which would miss. The 31 on bare oxides and graphite were 18% off, which passes (rev-vdW-DF2 was 29% off, and misses). The 20 prefactors of desorption were 1.5 decades off, mostly too high, which only just passes, but is no better than guessing one value for all. The 16 free-energy barriers to a first reaction on metals were 26% off, mostly too low, which misses (rev-vdW-DF2 was 26% off, mostly too low, and misses). The 14 free-energy barriers to a layer's decomposition on metals were 51% off, mostly too high, which misses, and is no better than guessing one value for all (rev-vdW-DF2 was 50% off, and misses). The worst was four times too high, in a perfect layer that left its fragments no free site, and 3 more layers gave no value. The 10 chances that a precursor reacts at a collision were 4.2 decades off, too high in 8, which misses, and is no better than guessing one value for all (rev-vdW-DF2 was 4.0 decades off, too high in 8, and misses). About half of those references are our estimates from the dose that saturates a face, whereas the calculation is for its best site. The 12 chances that H₂ or CH₄ reacts at a collision with a metal were 1.6 decades off, too high in 12, which passes (rev-vdW-DF2 was 1.0 decades off, too high in 10, and passes). The 43 full layers' densities were 27% off, which misses. On metals the outcome was right for 42 of 43 molecules that react on heating, and 18 of 27 that leave whole, which misses. Another 5 of its slowest cases hadn't ended. No rate was checked for a precursor of Mo, Ru or Hf, on a native oxide, or for any precursor on a layer.", "The layer is one packing in a small periodic cell, on an ideal slab, and a missing molecule repeats in every cell. A real layer has a range of gaps, and boundaries and dirt, and can spread aside to make room. A co-reactant can also change it, as by hydrolysing a silane's remaining ligands. So these numbers don't say whether a real film grows. No barrier in a layer has been checked against a measurement.", "Forty cases on layers were searched again, from another seed and with twice the effort. In r²SCAN+rVV10, 76 bound states moved by 0.06 eV on average (5% of the binding), and three were lower by 0.2 to 0.9 eV. 126 reactions' tops moved by 0.15 eV (13% of their mean distance from the gas's level): 12 were lower by 0.2 to 1.3 eV, and 14 higher by 0.2 to 1.0. So the fastest rate at 250 °C moved over a hundredfold on 17 of 75 faces. Both searches share their potentials and their rules for sites, and can miss the same path.", "Outside the rates, energies are electronic ones, extrapolated to no smearing, with no zero-point, thermal or entropy terms and no spin–orbit coupling. They hold for this slab and coverage, and the slab's size wasn't varied for this case.", "These are calculated steps on ideal slabs, and no forecast of whether or where a film grows, even where the methods agree. A rule that we built on such steps called 22 of 50 published cases of selective deposition rightly (44%), where always saying “no selectivity” gets 25."], "on_the_full_layer": {"the_layer_alone": {"room_above_the_roomiest_site_Å": 2.9, "work_function_eV": 2.48, "dipole_e_Å": 0.0}, "binding": {"doubts": ["Some of these results are doubtful; see the notes after them."], "value": {"quantity": "adsorption energy of the whole precursor, which is negative where it binds", "eV": {"r²SCAN+rVV10": -2.77, "optB88-vdW": -2.55, "rev-vdW-DF2": -2.27}, "agreement": "The slab's 3 methods with dispersion agree on the sign, and span 0.50 eV, or 18% of r²SCAN+rVV10's value."}, "held_by": "the charge that it has traded with the surface, with no bond or hydrogen bond, going by distances", "shortest_distances_Å": {"its Cl to an inhibitor's H": 2.6}, "height_of_its_Mo_above_the_undisturbed_layer's_highest_heavy_atom_Å": 2.1, "bader_charge_of_the_bound_molecule_e": -0.91, "notes_on_the_results": {"doubts": ["The bound precursor is partly or wholly an ion, with no bond to the face or the layer. Such ions repel, so this binding holds only for about one to a cell, and doesn't show that they would fill the sites. No hybrid checked that transfer of charge, which semilocal functionals tend to overstate."]}}, "reactions": [{"sort": "scission of its Mo–Cl bond", "equation": "MoOCl₄ → MoOCl₃* + Cl*", "outcome": "DFT converged a saddle, which in the learned potential leads from the whole precursor to the products. On the way in between the inhibitors, the potential found no hump that lay above both its own top of the reaction and a level 1.1 eV under the gas.", "doubts": ["Some of these results are doubtful; see the notes after them."], "values": [{"quantity": "energy of the saddle, from the layer and the gas apart", "eV": {"r²SCAN+rVV10": -1.9, "optB88-vdW": -1.64, "rev-vdW-DF2": -1.3}, "agreement": "The slab's 3 methods with dispersion agree on the sign, and span 0.60 eV, or 32% of r²SCAN+rVV10's value."}, {"quantity": "barrier, from the bound precursor to the saddle", "eV": {"r²SCAN+rVV10": 0.87, "optB88-vdW": 0.91, "rev-vdW-DF2": 0.97}, "agreement": "The slab's 3 methods with dispersion span 0.10 eV, or 11% of r²SCAN+rVV10's value."}, {"quantity": "that top less the same reaction's on the clean face, each from its own reactants apart, in its own cell and at its own best site, which needn't be the same one", "eV": {"r²SCAN+rVV10": 3.56, "optB88-vdW": 3.12, "rev-vdW-DF2": 3.17}, "agreement": "The slab's 3 methods with dispersion agree on the sign, and span 0.44 eV, or 12% of r²SCAN+rVV10's value."}, {"quantity": "reaction energy with all the products on the surface, from the layer and the gas apart", "eV": {"r²SCAN+rVV10": -2.62, "optB88-vdW": -2.35, "rev-vdW-DF2": -2.0}, "agreement": "The slab's 3 methods with dispersion agree on the sign, and span 0.62 eV, or 24% of r²SCAN+rVV10's value."}], "notes": ["optB88-vdW's values are less sure, since the program warned of the products on the surface (density in vacuum).", "rev-vdW-DF2's values are less sure, since the program warned of the products on the surface (density in vacuum)."], "states": [{"state": "the reaction's top", "energy_eV": -1.9, "lengths_Å": {"Mo241–Cl243": 3.11, "Cl243–Ti140": 2.62}, "height_of_its_Mo_above_the_undisturbed_layer's_highest_heavy_atom_Å": 1.2, "bonded_neighbours_Å": {"Ti140": "N146 2.10, N142 2.11, N145 2.12, N158 2.13, N120 2.15, Cl243 2.62", "Mo241": "O242 1.65, Cl246 2.30, Cl245 2.32, Cl244 2.36", "Cl243": "Ti140 2.62"}, "bader_charges_e": {"Ti140": 1.94, "Mo241": 2.08, "Cl243": -0.72}, "moments_muB": {"cell": 1.4, "Ti140": 0.02, "Mo241": 1.11, "Cl243": 0.01}, "work_function_eV": 3.94, "dipole_e_Å": -1.44}, {"state": "the products on the surface", "energy_eV": -2.62, "lengths_Å": {"Mo241–Cl243": 5.17, "Cl243–Ti140": 2.31}, "height_of_its_Mo_above_the_undisturbed_layer's_highest_heavy_atom_Å": 2.9, "bonded_neighbours_Å": {"Ti140": "N142 2.11, N146 2.11, N158 2.12, N145 2.14, N120 2.18, Cl243 2.31", "Mo241": "O242 1.67, Cl246 2.33, Cl245 2.33, Cl244 2.35", "Cl243": "Ti140 2.31"}, "bader_charges_e": {"Ti140": 1.97, "Mo241": 1.97, "Cl243": -0.64}, "moments_muB": {"cell": 1.76, "Ti140": 0.0, "Mo241": 1.43, "Cl243": 0.0}, "work_function_eV": 4.49, "dipole_e_Å": -1.99}], "positions_Å": {"the reaction's top": "N120 10.69 5.36 10.30; Ti140 10.69 5.35 12.44; N142 8.71 6.05 12.30; N145 10.02 3.34 12.41; N146 12.69 4.72 12.29; N158 11.36 7.38 12.43; Mo241 10.87 4.80 18.13; O242 12.23 4.45 18.99; Cl243 10.75 5.26 15.05; Cl244 9.91 2.68 17.72; Cl245 11.09 7.10 17.90; Cl246 9.30 5.16 19.77"}, "notes_on_the_results": {"doubts": ["Its product has a MoOCl₃ with no bond to the face or the layer. Whether that would stay wasn't calculated.", "The program warned of the electronic state or energy of the reaction's top (changed spin).", "The program warned of the electronic state or energy of the products on the surface (density in vacuum)."]}}, {"sort": "an attack at the N that anchors the inhibitor, with a ligand going to the face's Ti", "equation": "[C₅H₄N]* + MoOCl₄ → Cl* + [C₅H₄N]MoOCl₃*", "outcome": "Its products didn't keep their bonds as DFT relaxed them."}], "note_on_the_rates": "They have each molecule wait as the bound ion, whose coverage isn't known. For the gas meeting an empty site, which is an upper limit, the fastest has a log10 rate of 4.2 per site per second at 250 °C in r²SCAN+rVV10.", "rates": {"celsius": [250, 400, 550], "gas_pressure_Pa": 10, "log10_collisions_with_a_site_per_second": [4.2, 4.1, 4.1], "the_whole_molecule": {"vibrations": "estimated", "entropy_of_adsorption_J_per_mol_K_at_400_C_and_1_bar": -166, "desorption": {"log10_prefactor_per_second_at_400_C": 16.6, "arrhenius_activation_energy_eV_at_400_C": {"r²SCAN+rVV10": 2.63, "rev-vdW-DF2": 2.12, "optB88-vdW": 2.41}, "log10_rate_constant_per_second": {"r²SCAN+rVV10": [-8.7, -3.1, 0.5], "rev-vdW-DF2": [-3.9, 0.7, 3.6], "optB88-vdW": [-6.6, -1.4, 1.8], "spread": [4.8, 3.8, 3.1]}}, "log10_share_of_sites_taken_if_it_did_not_react": {"r²SCAN+rVV10": [0.0, 0.0, 0.0], "rev-vdW-DF2": [0.0, 0.0, -0.1], "optB88-vdW": [0.0, 0.0, 0.0], "spread": [0.0, 0.0, 0.1]}}, "reactions": [{"equation": "MoOCl₄ → MoOCl₃* + Cl*", "note": "By r²SCAN+rVV10 at 250 °C its product mostly falls back, so its rate rests on the assumed further step, and would be higher if that is quicker.", "vibrations": "from the clean face and estimated", "over_its_transition_state_from_the_bound_molecule": {"log10_prefactor_per_second_at_400_C": 10.9, "arrhenius_activation_energy_eV_at_400_C": {"r²SCAN+rVV10": 0.86, "rev-vdW-DF2": 0.96, "optB88-vdW": 0.9}, "log10_rate_constant_per_second": {"r²SCAN+rVV10": [2.6, 4.4, 5.6], "rev-vdW-DF2": [1.6, 3.7, 5.0], "optB88-vdW": [2.2, 4.2, 5.4], "spread": [1.0, 0.7, 0.6]}}, "log10_reverse_rate_constant_per_second": {"r²SCAN+rVV10": [5.8, 7.3, 8.3], "rev-vdW-DF2": [5.9, 7.4, 8.4], "optB88-vdW": [5.9, 7.4, 8.4], "spread": [0.1, 0.1, 0.1]}, "log10_rate_of_first_reaching_its_product_per_site_per_second": {"r²SCAN+rVV10": [2.6, 3.9, 4.0], "rev-vdW-DF2": [1.6, 3.5, 4.0], "optB88-vdW": [2.2, 3.8, 4.0], "spread": [1.0, 0.4, 0.0]}, "log10_rate_per_site_per_second": {"r²SCAN+rVV10": [-3.2, -2.9, -2.7], "rev-vdW-DF2": [-4.3, -3.7, -3.5], "optB88-vdW": [-3.7, -3.3, -3.0], "spread": [1.1, 0.8, 0.8]}}]}}, "on_the_layer_with_one_molecule_missing": {"the_layer_alone": {"room_above_the_roomiest_site_Å": 3.1, "work_function_eV": 2.52, "dipole_e_Å": -0.02}, "binding": {"value": {"quantity": "adsorption energy of the whole precursor, which is negative where it binds", "eV": {"r²SCAN+rVV10": -3.06, "optB88-vdW": -2.81, "rev-vdW-DF2": -2.42}, "agreement": "The slab's 3 methods with dispersion agree on the sign, and span 0.64 eV, or 21% of r²SCAN+rVV10's value."}, "held_by": "bonding of its Cl to the face's Ti", "shortest_distances_Å": {"its Cl to the face's Ti": 2.53}, "height_of_its_Mo_above_the_undisturbed_layer's_highest_heavy_atom_Å": -0.2, "bader_charge_of_the_bound_molecule_e": -1.15}, "reactions": [{"sort": "scission of its Mo–Cl bond", "equation": "MoOCl₄ → MoOCl₃* + Cl*", "outcome": "Its products lie above any top that was found, so it rises to them.", "values": [{"quantity": "reaction energy with all the products on the surface, from the layer and the gas apart", "eV": {"r²SCAN+rVV10": -2.74, "optB88-vdW": -2.45, "rev-vdW-DF2": -2.09}, "agreement": "The slab's 3 methods with dispersion agree on the sign, and span 0.65 eV, or 24% of r²SCAN+rVV10's value."}], "states": [{"state": "the products on the surface", "energy_eV": -2.74, "lengths_Å": {"Mo231–Cl233": 3.64, "Cl233–Ti135": 2.35}, "height_of_its_Mo_above_the_undisturbed_layer's_highest_heavy_atom_Å": 0.0, "bonded_neighbours_Å": {"Ti135": "N147 2.09, N153 2.10, N141 2.13, N152 2.13, N115 2.19, Cl233 2.35", "Mo231": "O232 1.66, C195 2.28, C196 2.43, Cl234 2.34, Cl236 2.38, Cl235 2.52", "Cl233": "Ti135 2.35"}, "bader_charges_e": {"Ti135": 1.98, "Mo231": 2.01, "Cl233": -0.67}, "work_function_eV": 3.93, "dipole_e_Å": -1.42}], "positions_Å": {"the products on the surface": "N115 4.00 5.33 10.28; Ti130 5.30 9.32 12.38; Ti135 3.99 5.35 12.47; N141 5.99 4.65 12.30; N147 2.00 5.99 12.31; N152 3.33 3.32 12.41; N153 4.67 7.33 12.32; C195 2.06 9.06 15.27; C196 1.22 9.19 16.42; Mo231 3.47 8.44 16.96; O232 3.54 9.90 17.73; Cl233 3.96 5.54 14.82; Cl234 2.31 6.68 17.99; Cl235 5.06 8.90 15.06; Cl236 5.37 7.51 18.04"}}], "not_searched": ["No further reaction was searched, since in the learned potential the precursor reacts freely with the face itself."], "rates": {"celsius": [250, 400, 550], "gas_pressure_Pa": 10, "log10_collisions_with_a_site_per_second": [4.2, 4.1, 4.1], "the_whole_molecule": {"vibrations": "estimated", "entropy_of_adsorption_J_per_mol_K_at_400_C_and_1_bar": -200, "desorption": {"log10_prefactor_per_second_at_400_C": 18.3, "arrhenius_activation_energy_eV_at_400_C": {"r²SCAN+rVV10": 2.92, "rev-vdW-DF2": 2.28, "optB88-vdW": 2.67}, "log10_rate_constant_per_second": {"r²SCAN+rVV10": [-9.9, -3.5, 0.4], "rev-vdW-DF2": [-3.7, 1.2, 4.3], "optB88-vdW": [-7.4, -1.6, 2.0], "spread": [6.2, 4.7, 3.9]}}, "log10_share_of_sites_taken_if_it_did_not_react": {"r²SCAN+rVV10": [0.0, 0.0, 0.0], "rev-vdW-DF2": [0.0, 0.0, -0.5], "optB88-vdW": [0.0, 0.0, 0.0], "spread": [0.0, 0.0, 0.5]}}, "reactions": [{"equation": "MoOCl₄ → MoOCl₃* + Cl*", "note": "Its energy rises all the way to its products, with no transition state. By r²SCAN+rVV10 at 250 °C its product mostly falls back, so its rate rests on the assumed further step, and would be higher if that is quicker.", "vibrations": "from the clean face and estimated", "log10_rate_of_first_reaching_its_product_per_site_per_second": {"r²SCAN+rVV10": [4.2, 4.1, 4.1], "rev-vdW-DF2": [4.2, 4.1, 4.1], "optB88-vdW": [4.2, 4.1, 4.1], "spread": [0.0, 0.0, 0.0]}, "log10_rate_per_site_per_second": {"r²SCAN+rVV10": [-3.1, -2.4, -2.0], "rev-vdW-DF2": [-3.2, -2.5, -2.5], "optB88-vdW": [-3.5, -2.7, -2.2], "spread": [0.4, 0.3, 0.5]}}]}}, "run_times": ["annealing of the layer with the learned potential PET-MAD and D3(BJ), 2 runs (230 to 240 atoms): 418 to 441 s each on 16 vCPUs (Intel Xeon).", "search for the precursor's poses on the layer with the learned potential PET-MAD and D3(BJ), 2 runs (236 to 246 atoms): 1,087 to 1,125 s each on 16 vCPUs (AMD EPYC).", "search for the precursor's reaction in the layer with the learned potential PET-MAD and D3(BJ), 3 runs (236 to 246 atoms): 2,677 to 3,745 s each on 16 vCPUs (Intel Xeon).", "r²SCAN+rVV10 relaxation of a molecule in the DFT code, with the learned potential PET-MAD choosing the steps (6 atoms): 19 s on 8 vCPUs (AMD EPYC).", "r²SCAN+rVV10 single point of a molecule in the DFT code, with a search for lower electronic states (6 atoms): 23 s on 8 vCPUs (AMD EPYC).", "r²SCAN+rVV10 relaxation, with the learned potential PET-MAD choosing the steps, 9 runs (230 to 246 atoms): 140 to 1,186 s each on 16 vCPUs (AMD EPYC, Intel Xeon).", "anneals by molecular dynamics, and relaxations with a learned potential, and not DFT, 6 runs (236 to 246 atoms): 132 to 241 s each on one shared H100.", "r²SCAN+rVV10 single point, with a search for lower electronic states, 8 runs (230 to 246 atoms): 1,461 to 9,264 s each on 16 vCPUs (AMD EPYC, Intel Xeon).", "r²SCAN+rVV10 relaxation, with the learned potential PET-MAD choosing the steps, 3 runs (236 to 246 atoms): 575 to 2,124 s each on 32 vCPUs (Intel Xeon).", "r²SCAN+rVV10 single point, with a search for lower electronic states, 5 runs (236 to 246 atoms): 457 to 993 s each on 32 vCPUs (AMD EPYC, Intel Xeon).", "r²SCAN+rVV10 search for a saddle in the DFT code, with the learned potential PET-MAD choosing the steps, 3 runs (236 to 246 atoms): 517 to 6,383 s each on 16 vCPUs (Intel Xeon).", "r²SCAN+rVV10 search for a saddle in the DFT code, with the learned potential PET-MAD choosing the steps, 2 runs (236 to 246 atoms): 1,485 to 1,817 s each on 32 vCPUs (AMD EPYC, Intel Xeon).", "rev-vdW-DF2 single point, with a search for lower electronic states, 3 runs (230 to 240 atoms): 518 to 1,277 s each on 16 vCPUs (AMD EPYC, Intel Xeon).", "optB88-vdW single point, with a search for lower electronic states, 3 runs (230 to 240 atoms): 568 to 1,856 s each on 16 vCPUs (AMD EPYC, Intel Xeon).", "rev-vdW-DF2 single point of a molecule in the DFT code, with a search for lower electronic states (6 atoms): 56 s on 8 vCPUs (Intel Xeon).", "optB88-vdW single point of a molecule in the DFT code, with a search for lower electronic states (6 atoms): 19 s on 8 vCPUs (AMD EPYC).", "rev-vdW-DF2 single point, with a search for lower electronic states, 5 runs (236 to 246 atoms): 327 to 1,294 s each on 32 vCPUs (AMD EPYC, Intel Xeon).", "optB88-vdW single point, with a search for lower electronic states, 5 runs (236 to 246 atoms): 465 to 1,456 s each on 32 vCPUs (Intel Xeon)."]}